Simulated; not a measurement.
{"material": "amorphous HfO₂", "defect": "La in place of Hf", "method": "These results are calculated by density functional theory, in the hybrid HSE06 unless a key names another functional. The film is modelled by 6 periodic cells, with no surface, which were chosen from 12 for a low energy and a wide gap. First the learned potential PET-MAD-S 1.6 quenched them from the melt at about 70 K/ps, with springs to keep hot anions from pairing. r²SCAN then aged each by keeping whichever of over 100 local disturbances lowered it, and r²SCAN+rVV10 relaxed it to zero stress. Plain r²SCAN then relaxed its atoms once more. Each site is a random Hf atom of a cell. The film only relaxes about the defect, and isn't melted or annealed with it, so an impurity that was there during growth may be bonded otherwise. Our plane-wave PAW DFT code relaxed each charge at fixed volume and spin, first in r²SCAN (500 eV) from distorted starts and from the neighbouring charges' structures, and then in HSE06 (450 eV) from the best of those, at Γ. Spin–orbit coupling and zero-point motion are left out. Charged cells have Kumagai and Oba's correction, and vertical levels that of Gake et al., both in our own code, with the film's dielectric constants from perturbation theory in r²SCAN, at Γ in one to three of its cells.", "known_error": "In our tests, mostly on vacancies, H and main-group guests in oxides and nitrides, a site's thermodynamic level in HSE06 moved by 0.05 eV in VASP at the same structures (root mean square), by 0.2 in a cell four times as large, and by 0.2 with 60% more starts, which moved a mean of six sites by 0.1. Most hardly moved, and a few by 1 eV or more. Those starts moved HSE06's vertical levels by 0.4 eV, and formation energies in both HSE06 and r²SCAN by 0.2, apart from two sites in Si₃N₄. Where we compared them, HSE06's gaps of such cells lay from about 1.5 eV under measured ones (SiO₂ and AlN) to about 1 over (Nb₂O₅), so whether a level near an edge is in a real film's gap isn't settled.", "check_against_measurements": "In HSE06, eleven vertical levels in amorphous oxides were 0.9 eV from measured absorption, photoemission and detrapping energies (root mean square), which misses our bar of 0.6, though an absorption also has the attraction that these leave out. The error in a change was 1.2 eV, against 2.1 for predicting none. HSE06's thermodynamic levels in two silicate glasses failed against redox potentials in melts: under 80% of pairs were in order, and changes were worse than predicting none. A melt compensates each charge and these cells don't, and the errors follow the defect's charge, by about 1 eV for each unit.", "definitions": "A level is the Fermi level at which two relaxed charges are equal in energy, whatever barrier lies between them. A vertical level keeps the atoms of its first charge, and has no attraction between electron and hole. Each method's edges are its own highest filled and lowest empty levels of the same cell with nothing added. They can be tail states, and they and the film's own traps can lie on the miscoordinated atoms that a fast quench leaves. U is the level at which a charge gains an electron less that at which it loses one. It is given only at sites where every carrier is on or beside the defect, and the spin on the La changes in both steps with no bond between anions made or broken, so its mean needn't be the difference of the mean levels. A carrier counts as spread if under about half of it lies in a sphere of 15 atoms' volume. So small a cell can't hold a shallow, hydrogen-like state. A state with no unpaired electron is spin-restricted. Each method has its own state of each charge, which is the lowest that it found, except that one with a spread carrier has to be 0.7 eV lower to count, and one with a carrier trapped elsewhere 0.5 eV. Charges that weren't tried can be lower, as the film itself can trap further carriers. A bond is any contact within 0.45 Å of the covalent radii's sum that no third atom bridges at over 80°. Formation energies have the Fermi level at the method's own valence edge, and exchange atoms with double hcp La and hcp Hf. They leave out what the glass itself gained, where undoing the defect shows a gain. If the La held all the change, its formal valence would be the charge plus 4.", "charges_tried": ["0", "−1"], "sites": 6, "levels": [{"charges": "0/−1", "above_valence_edge_in_hse06_ev": {"mean": 1.1, "standard_deviation": 0.11, "sites": 6}, "below_conduction_edge_in_hse06_ev": {"mean": 4.52, "standard_deviation": 0.19, "sites": 6}, "above_valence_edge_by_site_in_hse06_ev": [1.0, 1.19, 1.14, 1.03, 0.97, 1.24], "above_valence_edge_where_all_carriers_are_on_or_beside_the_defect_in_hse06_ev": {"mean": 1.0, "standard_deviation": 0.03, "sites": 3}, "above_valence_edge_in_r2scan_ev": {"mean": 0.45, "standard_deviation": 0.13, "sites": 6}, "notes_on_hse06": ["At 3 of the 6 sites the spin changes on the atoms beside the La, and hardly on the La itself.", "At 3 of the 6 sites a carrier lies mainly on the film's atoms beyond the defect's first neighbours at charge 0, in a trap that the film has anyway or that the defect made."]}], "vertical_levels": [{"from_charge": "0", "to_charge": "−1", "above_valence_edge_in_hse06_ev": {"mean": 2.7, "standard_deviation": 0.18, "sites": 3}, "below_conduction_edge_in_hse06_ev": {"mean": 2.93, "standard_deviation": 0.1, "sites": 3}, "above_valence_edge_by_site_in_hse06_ev": [2.73, null, null, 2.51, 2.87, null], "notes_on_hse06": ["At 3 of the 6 sites there is no value, as a carrier lay away from the defect, the orbital nearest the gap wasn't the defect's, the changed state wasn't found on it, or a calculation failed. The mean leaves such sites out."]}], "states_in_hse06": [{"charge": "0", "sites_by_where_its_carriers_lie": {"on or beside the defect": 3, "some trapped elsewhere in the film": 3}, "sites_where_it_is_the_lowest_of_the_charges_tried_somewhere_in_the_gap": 6, "sites_by_unpaired_electrons": {"1": 6}, "sites_by_element_with_most_spin": {"O": 6}, "the_guests_spin_and_bonds_are_of": "the 3 of these sites with no carrier elsewhere", "spin_on_the_added_La_where_the_state_has_unpaired_electrons": {"mean": 0.0, "standard_deviation": 0.01, "sites": 3}, "bonds_of_the_added_La": {"O": {"mean_number": 8.0, "mean_length_angstrom": 2.49}}, "formation_energy_in_r2scan_ev": {"mean": 2.88, "standard_deviation": 0.96, "sites": 6}}, {"charge": "−1", "sites_where_it_is_the_lowest_of_the_charges_tried_somewhere_in_the_gap": 6, "sites_by_unpaired_electrons": {"0": 6}, "bonds_of_the_added_La": {"O": {"mean_number": 8.2, "mean_length_angstrom": 2.5}}, "formation_energy_in_r2scan_ev": {"mean": 3.33, "standard_deviation": 0.92, "sites": 6}}], "film": {"cells": 6, "atoms_in_a_cell": {"Hf": 36, "O": 72}, "atoms_of_all_its_cells_by_number_of_bonds_in_r2scan": {"Hf": {"5": 4, "6": 77, "7": 113, "8": 20, "9": 2}, "O": {"2": 9, "3": 265, "4": 152, "5": 6}}, "density_in_r2scan_rvv10_g_per_cm3": 9.64, "static_dielectric_constant_in_r2scan": 19.14, "electronic_dielectric_constant_in_r2scan": 4.52, "gap_in_hse06_ev": 5.62, "gap_in_r2scan_ev": 4.49, "cells_found_to_trap_one_hole_stably_with_nothing_added_in_hse06": "6 of 6", "level_of_that_hole_above_valence_edge_in_hse06_ev": {"mean": 1.0, "standard_deviation": 0.14, "sites": 6}, "cells_found_to_trap_one_electron_stably_with_nothing_added_in_hse06": "5 of 5", "level_of_that_electron_above_valence_edge_in_hse06_ev": {"mean": 5.04, "standard_deviation": 0.13, "sites": 5}}, "run_times": ["a batch of r²SCAN relaxations in our DFT code, 52 runs (108 atoms): 16 to 761 s each on 16 vCPUs (AMD EPYC, Intel Xeon).", "a batch of HSE06 relaxations in our DFT code, 26 runs (108 atoms): 53 to 1,844 s each on 16 vCPUs (AMD EPYC).", "a batch of HSE06 single points in our DFT code, 3 runs (108 atoms): 53 to 54 s each on 16 vCPUs (AMD EPYC)."]}